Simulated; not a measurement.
{"formula": "CeAlSi2", "space_group": "P-3m1", "property": "phonon-limited electrical resistivity", "method": {"name": "An attempt at harmonic phonons and their coupling to each spin's electrons by linear response in PBEsol, without spin–orbit coupling", "program": "dft", "known_error": "It leaves out magnons and disorder of the spins, and in our tests it gave 0.24 to 0.79 times the measured resistivities of seven magnets that are ordered at 300 K, and Fe's current a polarisation of 21%, against 77% measured in a film (arXiv:2412.20531), but no crystal in those tests has f electrons among its bands."}, "notes": ["It's in PBEsol since we don't run r²SCAN's linear response on magnets.", "The remaining notes are on the crystal's structure and ground state.", "r²SCAN leaves the 4f electron of trivalent Ce at the Fermi level, which can make an insulator a metal. A partly filled 4f shell has several states in r²SCAN, and a calculation can end in one that is up to 0.1 eV per atom above the lowest.", "r²SCAN can give a metal moments that are too large, or that the real one lacks, and can choose the wrong order."], "caution": "The crystal's structure or ground state is in some doubt; see the notes after the results.", "values": {"resistivity_300K_microohm_cm": null}, "structure": {"cell": {"a": 4.146, "c": 11.201}, "sites": [["Ce", "2c", 0, 0, 0.1811], ["Al", "2d", "1/3", "2/3", 0.4169], ["Si", "2d", "1/3", "2/3", 0.0065], ["Si", "2d", "1/3", "2/3", 0.6451]], "relaxed_in": "r²SCAN", "starting_structure": "a calculated one from the Materials Project"}, "ground_state": {"method": "r²SCAN", "program": "dft", "energy_above_hull_meV_per_atom": 0, "magnetic_order": "antiferromagnetic", "kind_of_order_is_decided_in_this_method": false}, "notes_on_the_results": {"notes": ["No value is given. PBEsol loses its moments, so the response would be of another state than the ground state's. Either state may be the real one. PBEsol treats the f electrons of Ce as ordinary band electrons, which is wrong where they are nearly localised.", "The remaining notes are on the crystal's structure and ground state.", "The magnetic order is undecided, since the lowest states are too close to rank with confidence.", "A distortion to a lower symmetry strains the crystal by up to 0.3% and shifts atoms by up to 0.01 Å, which is averaged out in the structure that is given."]}, "run_times": {"this_property": ["PBEsol single point (16 atoms, 24 k-points, spin-polarised): 20 s on 4 vCPUs (Intel Xeon).", "PBEsol single point (16 atoms, 270 k-points, spin-polarised): 13 s on 16 vCPUs (AMD EPYC).", "PBEsol relaxation (16 atoms, 112 k-points, spin-polarised, 7 steps): 46 s on 16 vCPUs (AMD EPYC).", "Together these used 17 vCPU-minutes."]}}